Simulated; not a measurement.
{"property": "XPS core-level shifts at a defect", "host": "β-Ga₂O₃", "formula": "Ga2O3", "space_group": "C2/m", "defect": "Al on a site of Ga next to Ge on a site of Ga", "symbol": "Al_Ga–Ge_Ga(+1)", "charge": 1, "series": ["Core-level shifts of Al in β-Ga₂O₃", "Core-level shifts of Ge in β-Ga₂O₃", "Core-level shifts of the host's atoms around a guest on a site of Ga next to Ge on a site of Ga in β-Ga₂O₃"], "method": "Every value is calculated by DFT, and not measured, in the plane-wave PAW program VASP 6.6.1. The cell has 170 sites, on a lattice from r²SCAN in our DFT code, with one mean-value k-point, a cutoff of 410 eV, a finer grid for the density than usual and the PAW files Al_GW, Ga_d_GW, Ge_d_GW and O. The start is the lowest state of this charge in an earlier search of many sites, shapes and spins, in r²SCAN and HSE06. Its relaxation is in the meta-GGA r²SCAN, as a closed shell. That state's bonds, charges and core levels are used to choose at most three atoms, within 5.5 Å of the defect. On that structure, r²SCAN, the screened hybrid HSE06 and the GGA PBEsol give each one's binding energy as the difference of two total energies (ΔSCF), without and with a whole core hole. Its electron leaves the cell, the valence electrons relax, and the atoms and the other core electrons are held. The hole has no spin, and there is no spin–orbit coupling. Such an energy holds a constant of the PAW file, so only its shift is given, from a reference in the same supercell. Our own code aligns each cell with the perfect one by its far atoms' core levels, and takes out the potential of a charged defect's images, as Kumagai and Oba's point charges (Phys. Rev. B 89, 195205) in the crystal's calculated static permittivity. Bader charges are from critic2, with the smooth valence density summed in the whole density's basins, so they can differ from all-electron ones. The warm-ups start from neutral atoms' density, which in a charged cell draws a harmless warning from VASP's mixer (BRMIX).", "definitions": "A positive shift is to a higher binding energy. It's that between two peaks of one sample, with one Fermi level, in the limit of few defects. A defect that moves the Fermi level also moves all the peaks together, which isn't counted. A charged defect's own potential is counted, with no screening by free carriers or by a nearby defect of the other sign. The initial-state part is from the Kohn–Sham core level in the ground state, and the screening part is the rest, which is negative where the electrons screen the hole better than at the reference. The final state is the one that an SCF with a closed shell reached, and there are no satellites, widths or intensities. Few atoms lie beside a dilute defect, so a shift doesn't show that its peak could be seen. A small v is a vacancy.", "lab_check": "This method missed its lab check, whose mark was a mean miss of 25%. On 36 shifts of a host's atom with one or two known bonds changed, r²SCAN's mean miss was 0.63 eV, or 56% of the measured shifts' mean size (59% in HSE06 and 52% in PBEsol). Of the 34 that were measured at 0.3 eV or more, it gave 33 the right sign and 1 almost no shift, but it gave the smaller shift of Si–H in silicon the wrong sign. All are lines of O, C, Si, Ge or As, so no metal's line was checked, and none was measured at a lone defect in a bulk crystal. They are of the same bond at a surface, at an interface or in a film, where its strain, screening and charge differ. Our shift was too large in 13 of the 14 where our defect was charged (mostly O–H), and too small in 15 of the 22 where it was neutral. On 6 shifts between two forms of a guest, mostly in heavily doped or implanted samples, r²SCAN's mean miss was 2.55 eV (89%), with every sign right. Most of that miss is from two shifts in SiO₂ between forms of opposite charge, which it made about 2.5 times too large.", "known_error": "In our tests in r²SCAN, a cell about twice as large moved 35 shifts at 16 charged defects by a mean 0.02 eV (1.5% of their mean size) and at most 0.08, and 12 shifts at 6 neutral ones by a mean 0.04 eV (6%) and at most 0.15, at a deep defect in silicon. A cutoff of 600 eV with harder PAW files for the light elements moved 20 shifts by a mean 0.01 eV (0.7%). Like atoms' core levels in the perfect cells differ by up to 0.04 eV, and mostly by under 0.01, so a shift of under 0.1 eV means little. Searching 61 defects again, with three times the random moves, found a lower state at 7 of their 183 stable charges (4%).", "notes": ["In our tests on a few gas molecules, the frozen core of this PAW file for Al put two Al 2p shifts a mean 0.15 eV (12%) off all-electron ΔSCF's in PySCF."], "lines": [{"line": "Al 2p", "atom": "Al1", "which": "the defect's own Al", "neighbours_in_r²SCAN": "6 O at 1.87 to 1.98 Å", "Bader_charge_in_r²SCAN_e": 2.53, "against": "the line of Al_Ga(0) in the same crystal", "shift_eV": {"r²SCAN": 0.46, "HSE06": 0.47, "PBEsol": 0.44}, "agreement_between_methods": "The three methods agree on the sign. They span 0.03 eV, or 7% of their mean size.", "parts_in_r²SCAN_eV": {"initial_state": 0.46, "screening": 0.0}, "alignment_and_images_included_in_r²SCAN_eV": 0.28, "reference_sites_in_r²SCAN": [{"neighbours": "6 O at 1.88 to 2.00 Å", "Bader_charge_e": 2.53}]}, {"line": "Ge 2p", "atom": "Ge2", "which": "the defect's own Ge", "neighbours_in_r²SCAN": "4 O at 1.77 to 1.78 Å", "Bader_charge_in_r²SCAN_e": 2.44, "against": "the line of Ge_Ga(+1) in the same crystal", "shift_eV": {"r²SCAN": 0.0, "HSE06": -0.01, "PBEsol": 0.0}, "agreement_between_methods": "The three methods agree that it's within 0.1 eV of zero. They span 0.01 eV.", "parts_in_r²SCAN_eV": {"initial_state": -0.02, "screening": 0.02}, "alignment_and_images_included_in_r²SCAN_eV": -0.02, "reference_sites_in_r²SCAN": [{"neighbours": "4 O at 1.76 to 1.78 Å", "Bader_charge_e": 2.44}]}, {"line": "O 1s", "atom": "O3", "which": "the O whose bonds the defect changes most, or one of several such, which is on or near a site of its own, 1.8 Å from the nearest part of the defect", "neighbours_in_r²SCAN": "1 Ge at 1.77 Å, 1 Al at 1.96 Å and 1 Ga at 2.03 Å", "Bader_charge_in_r²SCAN_e": -1.37, "against": "the line of O on the same kind of site in the perfect crystal", "shift_eV": {"r²SCAN": 1.08, "HSE06": 1.1, "PBEsol": 1.01}, "shift_from_the_mean_line_of_all_its_sites_eV": {"r²SCAN": 0.86, "HSE06": 0.87, "PBEsol": 0.79}, "agreement_between_methods": "The three methods agree on the sign. They span 0.09 eV, or 8% of their mean size.", "parts_in_r²SCAN_eV": {"initial_state": 0.95, "screening": 0.13}, "alignment_and_images_included_in_r²SCAN_eV": 0.27, "reference_sites_in_r²SCAN": [{"share": 0.33, "neighbours": "4 Ga at 1.87 to 2.08 Å", "Bader_charge_e": -1.31, "shift_from_the_mean_eV": 0.1}, {"share": 0.33, "neighbours": "3 Ga at 1.84 to 1.94 Å", "Bader_charge_e": -1.3, "shift_from_the_mean_eV": 0.12}, {"is_this_atom's": true, "share": 0.33, "neighbours": "3 Ga at 1.84 to 1.94 Å", "Bader_charge_e": -1.3, "shift_from_the_mean_eV": -0.22}]}], "structure_in_r²SCAN": {"shape": "One Al lies on a 6-fold site of Ga, with 6 O at 1.87 to 1.98 Å. One Ge lies on a 4-fold site of Ga, with 4 O at 1.77 to 1.78 Å. Those two atoms are 3.32 Å apart. The site of Ga that holds Al is of kind 2 of 2, which has 6 O at 1.94 to 2.07 Å in the perfect crystal. The site of Ga that holds Ge is of kind 1 of 2, which has 4 O at 1.84 to 1.87 Å in the perfect crystal.", "largest_force_eV_per_Å": 0.02, "triplet_above_the_closed_shell_at_this_structure_and_k_point_eV": 3.58, "nearest_and_most_shifted_atoms": {"columns": "atom, x, y and z (Å from the defect's middle), Bader charge (e), and initial-state shift (eV; Al 2p, Ga 2p, Ge 2p and O 1s) from its own site in the perfect crystal, or for one of the defect's own atoms from its reference", "rows": ["Al1 0.048 -0.764 1.474 +2.53 +0.46", "Ge2 -0.048 0.764 -1.474 +2.44 -0.02", "O3 0.381 0.716 0.239 -1.37 +0.95", "O4 -1.006 -0.689 -1.788 -1.29 +1.02", "O5 -0.994 2.234 -1.753 -1.29 +1.06", "O6 1.229 0.772 -2.718 -1.30 +0.78", "O7 -1.784 -0.734 1.112 -1.39 +0.19", "O8 0.381 -2.189 0.303 -1.39 +0.18", "O9 1.886 -0.729 2.069 -1.39 +0.16", "O10 -0.122 -2.202 2.806 -1.39 +0.20", "O11 -0.120 0.726 2.771 -1.38 +0.31", "Ga12 0.056 -3.764 1.421 +2.00 +0.27", "Ga13 -0.021 -2.262 -1.479 +1.91 +0.50", "Ga14 1.767 -2.260 3.511 +2.00 +0.25", "Ga15 -0.025 3.826 -1.494 +1.91 +0.49", "Ga16 0.050 2.308 1.460 +2.00 +0.46", "Ga17 -2.988 2.286 -2.127 +2.00 +0.42"]}, "references": {"Al_Ga(0)": "One Al lies on a 6-fold site of Ga, with 6 O at 1.88 to 2.00 Å. The site of Ga that holds Al is of kind 2 of 2, which has 6 O at 1.94 to 2.07 Å in the perfect crystal.", "Ge_Ga(+1)": "One Ge lies on a 4-fold site of Ga, with 4 O at 1.76 to 1.78 Å. The site of Ga that holds Ge is of kind 1 of 2, which has 4 O at 1.84 to 1.87 Å in the perfect crystal."}, "primitive_cell_Å": ["0.0000 3.0398 0.0000", "-1.3888 0.0000 5.6410", "6.1283 -1.5199 0.0022"], "supercell_matrix": [[-2, -2, -1], [-4, 1, 0], [1, -1, -2]], "nearest_image_Å": 12.6}, "run_times": ["r²SCAN relaxation in VASP, with core levels and a triplet's single point, 3 runs (170 atoms): 1,590 to 2,228 s each on 16 vCPUs (AMD EPYC, Intel Xeon).", "r²SCAN relaxation of the perfect cell in VASP, with core levels (170 atoms): 1,010 s on 16 vCPUs (AMD EPYC).", "r²SCAN single point in VASP, and its Bader charges in critic2, 4 runs (170 atoms): 487 to 876 s each on 16 vCPUs (AMD EPYC).", "r²SCAN single points without a core hole and with each, in VASP, from a semilocal warm-up, 4 runs (170 atoms): 685 to 1,709 s each on 16 vCPUs (AMD EPYC).", "HSE06 single point without a core hole, in VASP, from a semilocal warm-up, 4 runs (170 atoms): 2,395 to 3,029 s each on 16 vCPUs (AMD EPYC, Intel Xeon).", "HSE06 single point with a core hole, in VASP, from a semilocal warm-up, 8 runs (170 atoms): 2,512 to 3,707 s each on 16 vCPUs (AMD EPYC, Intel Xeon).", "PBEsol single points without a core hole and with each, in VASP, from a semilocal warm-up, 4 runs (170 atoms): 481 to 792 s each on 16 vCPUs (AMD EPYC).", "PBEsol single point without a core hole, in VASP, from a semilocal warm-up (170 atoms): 371 s on 16 vCPUs (AMD EPYC)."]}